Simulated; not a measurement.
{"formula": "C6H3FeN2O5", "space_group": "C2/c", "property": "band gap", "method": {"name": "HSE06, without phonons or spin–orbit coupling", "program": "dft", "known_error": "In our tests on 44 magnetic insulators of 3d metals, HSE06 missed the measured gap, mostly an edge of absorption, by 0.7 eV on average, and was usually too wide."}, "notes": ["Whether the gap is direct is judged in the zone of the magnetic cell, which is twice as large as the crystal's primitive cell and folds its bands.", "HSE06 can hold up moments and open a false gap in a compound that is really a metal, as many with one d electron or a mixed valence are.", "The remaining notes are on the crystal's structure and ground state.", "r²SCAN+rVV10 can choose the wrong magnetic order, or give one to a crystal that really has none."], "structure": {"cell": {"a": 7.868, "b": 9.233, "c": 18.781, "beta": 91.4}, "sites": [["Fe", "4c", 0.25, 0.25, 0], ["Fe", "4e", 0, 0.0241, 0.25], ["C", "8f", 0.0163, 0.2464, 0.8769], ["C", "8f", 0.0266, 0.4786, 0.8966], ["C", "8f", 0.0543, 0.0935, 0.8964], ["C", "8f", 0.0622, 0.3743, 0.4282], ["C", "8f", 0.0933, 0.3112, 0.6726], ["C", "8f", 0.2085, 0.252, 0.7275], ["O", "8f", 0.0185, 0.0092, 0.3537], ["O", "8f", 0.0833, 0.2926, 0.0685], ["O", "8f", 0.1228, 0.0728, 0.9562], ["O", "8f", 0.1803, 0.1684, 0.2436], ["O", "8f", 0.1942, 0.1211, 0.7464], ["N", "8f", 0.0889, 0.3517, 0.9187], ["N", "8f", 0.0836, 0.4571, 0.6584], ["H", "8f", 0.1271, 0.3931, 0.48], ["H", "8f", 0.1563, 0.3198, 0.3948], ["H", "8f", 0.1515, 0.5358, 0.685]], "relaxed_in": "r²SCAN+rVV10", "starting_structure": "a measured one from the Crystallography Open Database"}, "values": {"band_gap_eV": 2.15, "gap_type": "direct", "least_direct_gap_eV": 2.15}, "ground_state": {"method": "r²SCAN+rVV10", "program": "dft", "energy_above_hull_meV_per_atom": 195, "band_gap_eV": 0.46, "magnetic_order": "antiferromagnetic"}, "notes_on_the_results": {"notes": ["The remaining notes are on the crystal's structure and ground state.", "Its volume ends 7% smaller and its cell's a ends 7% shorter than in the measured structure from which it began.", "An atom of Fe has a shortest bond of 1.90 Å, against 2.07 in the starting structure."]}, "run_times": {"this_property": ["HSE06 single point with band energies (136 atoms, 4 k-points, bands at 3 k-points, spin-polarised): 2.2 min on 32 vCPUs (AMD EPYC)."]}}